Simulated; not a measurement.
{"formula": "LaFe3Al9", "space_group": "C2/m", "property": "plasma frequency and Fermi velocity", "method": {"name": "r²SCAN", "program": "The DFT code and BoltzTraP2 26.3.1", "known_error": "In our tests on 28 metals, its plasma frequencies missed the measured ones by 13% in the median and were mostly too high, most of all in the magnets Fe and FeSn, at 1.7 and 2.6 times the measured."}, "notes": ["BoltzTraP2 interpolated the bands from 2324 irreducible k-points. The sums over the Fermi surface are at 300 K, without spin–orbit coupling. The plasma frequency is Drude's, unscreened. All electrons are taken to have one mean free path λ, which isn't calculated. Correlations that make electrons heavier are left out.", "These are the figures of the magnetic order that is given, and can change much with that order.", "The remaining notes are on the crystal's structure and ground state.", "r²SCAN puts the magnetic metals Cr, Fe and Co too low in energy beside many of their compounds, so one that has been made can seem unstable, most of all where that element is among its competing phases.", "r²SCAN can give a metal moments that are too large, or that the real one lacks, and can choose the wrong order."], "caution": "The crystal's structure or ground state is in some doubt; see the notes after the results.", "values": {"plasma_frequency_eV": 3.26, "rms_fermi_velocity_1e5_m_per_s": 4.29, "resistivity_times_mean_free_path_1e-16_ohm_m2": 21.8, "lowest_plasma_frequency_eV": 2.92, "highest_plasma_frequency_eV": 3.85, "resistivity_times_mean_free_path_along_best_axis_1e-16_ohm_m2": 15.0, "resistivity_times_mean_free_path_along_worst_axis_1e-16_ohm_m2": 29.6, "spin_polarisation_of_current_percent": 30}, "structure": {"cell": {"a": 5.051, "b": 12.785, "c": 6.736, "beta": 110.8}, "sites": [["La", "2a", 0, 0, 0], ["Fe", "2d", 0, 0.5, 0.5], ["Fe", "4e", 0.25, 0.25, 0], ["Al", "2c", 0, 0, 0.5], ["Al", "8j", 0.0992, 0.3837, 0.2208], ["Al", "8j", 0.1742, 0.1783, 0.3414]], "relaxed_in": "r²SCAN", "starting_structure": "a guess, made by putting other elements into another crystal's structure, and relaxing or resizing it with learned potentials"}, "ground_state": {"method": "r²SCAN", "program": "dft", "energy_above_hull_meV_per_atom": 18, "magnetic_order": "ferromagnetic", "kind_of_order_is_decided_in_this_method": false}, "notes_on_the_results": {"notes": ["The plasma frequency is 3.85 eV at 14° from a, 2.93 along b and 2.92 at 14° from the normal to the ab plane, with a root mean square of 3.26.", "The resistivity times λ is 15.0 × 10⁻¹⁶ Ω m² at 11° from a, 27.0 along b and 29.6 at 11° from the normal to the ab plane, with a harmonic mean of 21.8.", "The mean plasma frequency is 2.63 eV for the majority spin and 1.93 eV for the minority spin, which add in squares. In these sums the two spins have 0.14 and 0.21 states per eV and atom, with root-mean-square velocities of 5.47 and 3.27 × 10⁵ m/s. With one relaxation time, the current's spin polarisation is 30%, in favour of the majority spin.", "The remaining notes are on the crystal's structure and ground state.", "The magnetic order is undecided, since the lowest states are too close to rank with confidence."]}, "run_times": {"this_property": ["r²SCAN single point with band energies, 11 runs (13 atoms, 640 k-points, spin-polarised): from 25 s (bands at 413 k-points) to 49 s (bands at 320 k-points) on 16 vCPUs (AMD EPYC), summing to 7.2 min.", "BoltzTraP2, band interpolation and Boltzmann transport, 4 runs (13 atoms, 12 bands): from 5 s (125 irreducible k-points) to 31 s (2,324 irreducible k-points) on 4 vCPUs (AMD EPYC), summing to 53 s.", "Together these used 2.0 vCPU-hours."]}}